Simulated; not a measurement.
{"formula": "Cu5IrCl12", "space_group": "C2/m", "property": "plasma frequency and Fermi velocity", "method": {"name": "r²SCAN+U+rVV10 (U = 3 eV on Cu)", "program": "The DFT code and BoltzTraP2 26.3.1", "known_error": "In our tests on 28 metals, its plasma frequencies missed the measured ones by 13% in the median and were mostly too high, most of all in the magnets Fe and FeSn, at 1.7 and 2.6 times the measured."}, "notes": ["BoltzTraP2 interpolated the bands from 3495 irreducible k-points. The sums over the Fermi surface are at 300 K, without spin–orbit coupling. The plasma frequency is Drude's, unscreened. All electrons are taken to have one mean free path λ, which isn't calculated. Correlations that make electrons heavier are left out.", "These figures depend on the U, and this method can leave a real Mott insulator metallic.", "These are the figures of the magnetic order that is given, and can change much with that order.", "The remaining notes are on the crystal's structure and ground state.", "r²SCAN+U+rVV10 can choose the wrong magnetic order, or give one to a crystal that really has none."], "caution": "Some of these results are doubtful; see the notes after them.", "structure": {"cell": {"a": 6.468, "b": 10.115, "c": 11.681, "beta": 102.97}, "sites": [["Cu", "2a", 0, 0, 0], ["Cu", "4g", 0, 0.3332, 0], ["Cu", "4h", 0, 0.1671, 0.5], ["Ir", "2d", 0, 0.5, 0.5], ["Cl", "4i", 0.1455, 0, 0.3954], ["Cl", "4i", 0.3296, 0, 0.8807], ["Cl", "8j", 0.0885, 0.335, 0.3787], ["Cl", "8j", 0.1686, 0.1667, 0.1197]], "relaxed_in": "r²SCAN+U+rVV10 (U = 3 eV on Cu)", "starting_structure": "a calculated one from the Alexandria database"}, "values": {"plasma_frequency_eV": 0.52, "rms_fermi_velocity_1e5_m_per_s": 1.03, "resistivity_times_mean_free_path_1e-16_ohm_m2": 197, "lowest_plasma_frequency_eV": 0.22, "highest_plasma_frequency_eV": 0.8, "resistivity_times_mean_free_path_along_best_axis_1e-16_ohm_m2": 90.6, "resistivity_times_mean_free_path_along_worst_axis_1e-16_ohm_m2": 925, "spin_polarisation_of_current_percent": -100}, "ground_state": {"method": "r²SCAN+U+rVV10", "program": "dft", "energy_above_hull_meV_per_atom": 10, "magnetic_order": "ferromagnetic", "kind_of_order_is_decided_in_this_method": false}, "notes_on_the_results": {"notes": ["The plasma frequency is 0.80 eV along b, 0.36 at 4° from a and 0.22 at 4° from the normal to the ab plane, with a root mean square of 0.52.", "The resistivity times λ is 90.6 × 10⁻¹⁶ Ω m² along b, 325 at 2° from a and 925 at 2° from the normal to the ab plane, with a harmonic mean of 197.", "The mean plasma frequency is 0.00 eV for the majority spin and 0.52 eV for the minority spin, which add in squares. In these sums the two spins have 0.00 and 0.20 states per eV and atom. With one relaxation time, the current's spin polarisation is 100%, in favour of the minority spin.", "In this method it has few carriers, whose number rests on a slight overlap of the bands, so these figures are only rough.", "The remaining notes are on the crystal's structure and ground state.", "The magnetic order is undecided, since the lowest states are too close to rank with confidence.", "The crystal comes out as a metal with its U, which suits insulators: a U favours moments, and an order of charges or orbitals that would open a gap can be missed."]}, "run_times": {"this_property": ["r²SCAN+U+rVV10 single point with band energies, 21 runs (18 atoms, 256 k-points, spin-polarised): from 69 s (bands at 308 k-points) to 3.3 min (bands at 320 k-points) on 16 vCPUs, summing to 41 min.", "BoltzTraP2, band interpolation and Boltzmann transport, 4 runs (18 atoms, 5 bands): from 3 s (60 irreducible k-points) to 6 s (1,229 irreducible k-points) on 4 vCPUs (Intel Xeon), summing to 15 s.", "BoltzTraP2, band interpolation and Boltzmann transport (18 atoms, 5 bands, 3,495 irreducible k-points): 30 s on 32 vCPUs (Intel Xeon).", "Together these used 11 vCPU-hours."]}}